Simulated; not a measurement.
{"formula": "CaBi2MnO6", "space_group": "R3", "property": "phonon spectrum", "method": {"name": "harmonic phonons by finite displacements in r²SCAN+U", "program": "The DFT code for the forces and phonopy 4.13 for the dynamical matrices, with our own scripts for the force constants, their interpolation and the sums", "known_error": "In our tests of r²SCAN on magnetic insulators, mostly with a U, the highest optical frequency at Γ, without any longitudinal shift, was typically 1% from the measured one and at worst 35% (17 crystals), and the entropy, which lacks the spins' part, up to 22% too low (4). Those tests had phonopy's usual interpolation, and not this one, which hasn't been tested against measurement. It's least sure for the softest sound waves, which it can make too stiff or too soft, and so for the displacements, above all in layers, chains or molecules."}, "notes": ["The force constants are from frozen waves at 8 distinct wavevectors, on a superlattice that is at least 11 Å across.", "Its magnetic state has less symmetry than its space group, as has any distortion that comes with it, which can split modes, and where it makes two kinds of one named point, the softer is listed.", "The LO–TO splitting is from Born charges and ε∞ found by perturbation theory with PBEsol+U, on the crystal as relaxed in PBEsol+U, with a U of 3.9 eV on Mn, so the longitudinal modes and the highest frequency are less sure than the rest.", "The optical frequencies at Γ are without the shift of the longitudinal modes.", "The sums over the modes are given whether or not the crystal survives to each temperature, and leave out anharmonicity, thermal expansion and the spins' part.", "An instability between the calculated wavevectors could be missed, as could a weak one to a uniform strain.", "The Debye temperature is that of a Debye spectrum with the same mean frequency, and can lie far from the usual one, which rests on the sound waves.", "Wavevectors q are in the reciprocal axes of the conventional cell.", "The vibrations are calculated without spin–orbit coupling, which can shift them with such heavy atoms.", "The remaining notes are on the crystal's structure and ground state.", "In our tests on oxides, the gap in r²SCAN with a U missed measured ones by 0.5 eV on average, and was about as often too wide as too narrow.", "With spin–orbit coupling a gap in r²SCAN+U is usually too narrow, so it needn't be nearer the real one than the gap without.", "r²SCAN+U can choose the wrong magnetic order, or give one to a crystal that really has none."], "structure": {"cell": {"a": 5.716, "c": 14.227}, "sites": [["Ca", "3a", 0, 0, 0], ["Bi", "3a", 0, 0, 0.2208], ["Bi", "3a", 0, 0, 0.7238], ["Mn", "3a", 0, 0, 0.5131], ["O", "9b", 0.0482, 0.77, 0.5992], ["O", "9b", 0.0914, 0.3421, 0.1113]], "relaxed_in": "r²SCAN+U (U = 1.7 eV on Mn)", "starting_structure": "a calculated one from the Alexandria database"}, "values": {"has_imaginary_modes": false, "highest_frequency_cm-1": 666, "optical_frequencies_at_gamma_cm-1": [73, 73, 107, 140, 140, 154, 241, 241, 246, 263, 273, 273, 284, 319, 319, 383, 383, 401, 402, 417, 452, 465, 465, 527, 550, 550, 660], "highest_longitudinal_frequency_at_gamma_cm-1": 664, "frequencies_at_zone_boundary_cm-1": {"q = (1/2, 0, 1/2)": [41, 63, 72, 80, 81, 91, 143, 169, 188, 208, 231, 246, 261, 266, 270, 297, 311, 330, 366, 376, 398, 416, 444, 479, 492, 514, 522, 555, 620, 660], "q = (0, 1/2, 1)": [44, 53, 67, 73, 89, 109, 120, 153, 178, 198, 214, 237, 254, 271, 285, 299, 318, 324, 371, 391, 402, 412, 453, 482, 494, 508, 531, 557, 587, 653], "q = (0, 0, 3/2)": [56, 56, 74, 77, 77, 103, 166, 167, 208, 208, 211, 236, 261, 262, 262, 308, 321, 321, 387, 387, 411, 411, 453, 461, 462, 521, 553, 554, 600, 665]}, "dispersion_cm-1": {"(ζ, 0, 0)": {"ζ = 0": [0, 0, 0, 73, 88, 107, 140, 154, 189, 241, 243, 246, 263, 273, 284, 307, 319, 326, 383, 384, 401, 417, 440, 452, 465, 503, 527, 550, 608, 660], "ζ = 3/4*": [54, 59, 72, 75, 87, 95, 156, 167, 193, 211, 230, 236, 259, 268, 281, 286, 319, 336, 372, 383, 398, 406, 456, 469, 479, 518, 538, 552, 600, 660], "ζ = 3/2": [44, 53, 67, 73, 89, 109, 120, 153, 178, 198, 214, 237, 254, 271, 285, 299, 318, 324, 371, 391, 402, 412, 453, 482, 494, 508, 531, 557, 587, 653]}, "(ζ, ζ, 0)": {"ζ = 0": [0, 0, 0, 73, 88, 107, 140, 154, 189, 241, 243, 246, 263, 273, 284, 307, 319, 326, 383, 384, 401, 417, 440, 452, 465, 503, 527, 550, 608, 660], "ζ = 1/3*": [49, 65, 74, 78, 83, 97, 155, 171, 194, 199, 210, 238, 263, 269, 276, 305, 313, 325, 372, 378, 394, 416, 442, 490, 502, 510, 515, 552, 605, 654], "ζ = 1/2": [44, 53, 67, 73, 89, 109, 120, 153, 178, 198, 214, 237, 254, 271, 285, 299, 318, 324, 371, 391, 402, 412, 453, 482, 494, 508, 531, 557, 587, 653]}, "(0, 0, ζ)": {"ζ = 0": [0, 0, 0, 73, 73, 108, 140, 140, 198, 241, 241, 247, 273, 273, 282, 319, 319, 319, 383, 383, 401, 402, 427, 465, 465, 504, 550, 550, 581, 664], "ζ = 3/4*": [33, 37, 64, 80, 80, 103, 138, 166, 203, 224, 225, 232, 269, 270, 281, 311, 315, 331, 374, 389, 404, 409, 439, 463, 464, 512, 548, 555, 590, 666], "ζ = 3/2": [56, 56, 74, 77, 77, 103, 166, 167, 208, 208, 211, 236, 261, 262, 262, 308, 321, 321, 387, 387, 411, 411, 453, 461, 462, 521, 553, 554, 600, 665]}}, "density_of_states": {"bin_width_cm-1": 40, "percent_of_modes": [1, 12, 7, 4, 6, 8, 10, 8, 4, 9, 4, 6, 8, 6, 1, 2, 3]}, "mean_frequency_cm-1": 306, "mean_frequency_by_element_cm-1": {"Ca": 263, "Bi": 93, "Mn": 327, "O": 381}, "debye_temperature_of_the_mean_frequency_K": 587, "widest_gap_cm-1": 33, "branch_groups": [{"branches": 6, "range_cm-1": [0, 109], "kinetic_energy_percent": {"Bi": 86}}, {"branches": 12, "range_cm-1": [119, 341], "kinetic_energy_percent": {"O": 61, "Ca": 22, "Mn": 11}}, {"branches": 4, "range_cm-1": [360, 417], "kinetic_energy_percent": {"O": 77, "Mn": 20}}, {"branches": 6, "range_cm-1": [427, 558], "kinetic_energy_percent": {"O": 88}}, {"branches": 1, "range_cm-1": [581, 620], "kinetic_energy_percent": {"O": 88}}, {"branches": 1, "range_cm-1": [653, 666], "kinetic_energy_percent": {"O": 97}}], "zero_point_energy_meV_per_atom": 56.9, "vibrational_free_energy_meV_per_atom": {"50 K": 56, "100 K": 54, "200 K": 42, "298 K": 22, "600 K": -78, "1000 K": -267}, "vibrational_entropy_J_per_K_mol_atoms": {"50 K": 2.6, "100 K": 7.1, "200 K": 16.0, "298 K": 23.4, "600 K": 38.9, "1000 K": 51.2}, "isochoric_heat_capacity_J_per_K_mol_atoms": {"50 K": 4.3, "100 K": 9.2, "200 K": 16.6, "298 K": 20.2, "600 K": 23.6, "1000 K": 24.4}, "isochoric_specific_heat_at_298_K_J_per_g_K": 0.332, "mean_on_site_force_constant_N_per_m": {"Ca": 184, "Bi": 159, "Mn": 411, "O": 158}, "rms_displacement_along_one_axis_at_298_K_Å": {"Ca": 0.083, "Bi": 0.09, "Mn": 0.07, "O": 0.097}, "rms_displacement_along_one_axis_at_0_K_Å": {"Ca": 0.044, "Bi": 0.033, "Mn": 0.036, "O": 0.06}, "rms_displacement_by_axis_at_298_K_Å": {"Ca": {"c": 0.081, "perpendicular to c": 0.083}, "Bi": {"c": 0.082, "perpendicular to c": 0.093}, "Mn": {"c": 0.073, "perpendicular to c": 0.068}, "O": {"c": 0.096, "perpendicular to c": 0.098}}}, "ground_state": {"method": "r²SCAN+U", "program": "dft", "energy_above_hull_meV_per_atom": 68, "magnetic_order": "antiferromagnetic"}, "notes_on_the_results": {"notes": ["For the interpolation, each force constant, apart from the dipoles' part, which is summed by Ewald's method, is shared among its pair's periodic images, with weights that fall as the seventh power of their distance, and the shares are then adjusted to meet Born and Huang's conditions of rotational invariance and zero stress. That leaves the modes at the superlattice's own wavevectors as they were calculated.", "The zone's boundary is listed only where a wave doubles the cell. The softest mode there has 68% of its kinetic energy on Bi and 25% on O. O moves furthest.", "The forces are those of its calculated antiferromagnetic order at 0 K.", "The dispersion's lines are in the reciprocal axes of the conventional cell, and run from Γ up to the wave that doubles the primitive cell. A point with * is interpolated, which is least sure for the lowest branches, and can make a real mode imaginary, or an imaginary one real. At ζ = 0 the longitudinal modes have their shift for that direction. The moments make some equivalent directions unlike. Each line is only one of those, and its indices don't say which."]}, "run_times": {"this_property": ["r²SCAN+U single point, 280 runs (spin-polarised): from 20 s (20 atoms, 96 k-points) to 1.7 min (40 atoms, 48 k-points) on 16 vCPUs (AMD EPYC), summing to 4.5 h.", "PBEsol+U single point (20 atoms, 36 k-points, spin-polarised): 32 s on 4 vCPUs (AMD EPYC).", "PBEsol+U single point (20 atoms, 150 k-points, spin-polarised): 29 s on 16 vCPUs (AMD EPYC).", "PBEsol+U relaxation (20 atoms, 36 k-points, spin-polarised, 6 steps): 21 s on 16 vCPUs (AMD EPYC).", "PBEsol+U single point with band energies, 3 runs (20 atoms, 150 k-points, spin-polarised): from 24 s (bands at 15 k-points) to 60 s (bands at 132 k-points) on 16 vCPUs (AMD EPYC), summing to 1.9 min.", "PBEsol+U DFPT permittivity and Born charges with their ground state (20 atoms, 60 k-points, further k-points of its own for the field's response, spin-polarised): 73 s on 16 vCPUs (AMD EPYC).", "phonopy, phonon spectrum and thermal properties from given force constants (10 atoms): 6 s on 4 vCPUs (AMD EPYC).", "phonopy, phonon spectrum and thermal properties from given force constants (10 atoms): 48 s on 1 vCPU (Intel Xeon).", "phonopy, phonon density of states from given force constants (10 atoms): 20 s on 1 vCPU (Intel Xeon).", "phonopy, phonon dispersion from given force constants (10 atoms): 1 s on 1 vCPU (Intel Xeon).", "Together these used 74 vCPU-hours."]}}